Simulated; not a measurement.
{"formula": "MgCd7Te8", "space_group": "F-43m", "property": "point defect", "of": {"defect": "Li on Cd's site", "site": ["Cd", "24g", 0.0007, 0.25, 0.25]}, "method": {"name": "HSE06 supercell at one k-point, with the atoms held where r²SCAN+rVV10 left them after a search in PBEsol, and corrected for its size", "program": "VASP 6.6.1, with our DFT code for the band gap and the permittivities, and pydefect 0.10.1 for the correction", "known_error": "Only two deep acceptors' levels were checked, which were 0.06 and 0.13 eV deeper than measured."}, "notes": ["Charges from +1 to −1 were calculated, in a supercell of 64 atoms whose images lie 13.0 Å apart. There, at one mean-value k-point, away from Γ, VASP relaxed nine defect structures with PBEsol, and then, with r²SCAN+rVV10, the best at each charge that the defect held. A relaxation stops, often at its first step in the second functional, once it is predicted to gain under 4 meV more in the first or 8 meV in the second, and that gain is counted. One that runs out of steps may have up to 50 meV left. The size correction (after Kumagai and Oba) uses a static permittivity of 9.9. Of two sites it is on the one that is lowest at a charge of −1, by 0.01 eV in PBEsol. Its other charges were started only there, and on another site its levels may differ.", "Only the nearest neighbours are listed, so longer bonds may be left out.", "A shallow level's depth isn't the hybrid's own, since the model takes its mass and permittivity from the study in r²SCAN.", "The remaining notes are on the crystal's structure and ground state.", "The gap in r²SCAN+rVV10 is typically 20 to 30% too narrow, by our tests.", "With spin–orbit coupling a gap in r²SCAN+rVV10 is usually too narrow, so it needn't be nearer the real one than the gap without."], "caution": "Some of these results are doubtful; see the notes after them.", "values": {"host_band_gap_eV": 1.76, "stable_charges": [0, -1], "transition_levels": [{"charges": "0/-1", "above_valence_band_eV": 0.09, "below_conduction_band_eV": 1.67, "kind": "shallow acceptor"}]}, "structure": {"cell": {"a": 13.013}, "sites": [["Mg", "4a", 0, 0, 0], ["Cd", "4b", 0.5, 0.5, 0.5], ["Cd", "24g", 0.0007, 0.25, 0.25], ["Te", "16e", 0.1236, 0.1236, 0.1236], ["Te", "16e", 0.625, 0.625, 0.625]], "relaxed_in": "r²SCAN+rVV10", "starting_structure": "an ordered model of a disordered alloy, made by putting other elements into a structure from the Materials Project or the Crystallography Open Database and relaxing it with the learned potential PET-OMat"}, "ground_state": {"method": "r²SCAN+rVV10", "program": "our DFT code", "energy_above_hull_meV_per_atom": 1, "magnetic_order": "none"}, "notes_on_the_results": {"notes": ["VASP then ran HSE06 on three of the defect's structures and on the perfect cell, with the atoms held. Those are the states that were stable in r²SCAN or might become so, and the hybrid hasn't tested any other charge. The valence-band top is the perfect cell's highest level, moved by r²SCAN's step from its k-point to the true top, and the gap of 1.8 eV is HSE06's by our DFT code. These values leave out spin–orbit coupling, which narrows the ground state's gap by 0.26 eV.", "As the Fermi level rises through the gap, the defect's charge goes from 0 to −1. (0/−1) is shallow: no deeper state of its hole was found, and a hydrogen-like model with a calculated band mass of 0.66 free-electron masses binds it by roughly 0.091 eV. No positive state was found to be stable in the gap (though +1 misses by only 0.02 eV).", "Counting from the valence-band top, the study from r²SCAN+rVV10's energies, in the same gap, has (0/−1) shallow, about 0.091 eV from the valence-band top by a hydrogen-like model.", "At a charge of −1, it has 4 Te at 2.73 Å, where Cd had 4 Te at 2.82 Å.", "In HSE06 some of the charge is in a band at a charge of 0, so that state is left out.", "These further numbers aren't settled. A state at a charge of 0 isn't counted, since some of the charge is in a band. If it is counted, then by HSE06's own states, at +1, 0 and −1, (0/−1) lies 0.11 eV above the valence-band top. The energy of so spread a hole depends on the cell. At its one k-point, the perfect crystal's highest filled level lies 0.11 eV below the valence-band top, and the hole gains up to 0.06 eV by exchange with itself.", "The remaining notes are on the crystal's structure and ground state.", "The ground state's band edges weren't searched for again with spin–orbit coupling, so its gap with that may be too wide."]}, "run_times": {"this_property": ["Our DFT code, r²SCAN single point, 2 runs (16 atoms): 9 s (16 k-points) and 15 s (4×4×4 k-mesh) on 4 vCPUs (AMD EPYC).", "Our DFT code, r²SCAN single point with band energies, 3 runs (16 atoms): from 10 s (16 k-points, bands at 2 k-points) to 31 s (16 k-points, bands at 22 k-points) on 4 vCPUs, summing to 62 s.", "Our DFT code, HSE06 single point (16 atoms, 3×3×3 k-mesh): 90 s on 16 vCPUs (AMD EPYC).", "Our DFT code, r²SCAN DFPT Γ-point phonons, permittivity and Born charges with their ground state (16 atoms, 4×4×4 k-mesh, 4×4×4 k-mesh for the density and further k-points of its own for the field's response): 2.1 min on 16 vCPUs (AMD EPYC).", "pydefect, finite-size charge corrections, 10 runs: 2 to 3 s each on 4 vCPUs (AMD EPYC), summing to 26 s.", "Its runs, timed or not, include those on the perfect crystal, and the semilocal search for the defect's structures."]}}